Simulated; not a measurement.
{"formula": "TbBi", "space_group": "Fm-3m", "property": "Seebeck coefficient against doping and temperature", "of": {"carriers": "electrons"}, "method": {"name": "Boltzmann equation at a constant relaxation time, on HSE06's bands without spin–orbit coupling, as our own script fitted them to its levels and r²SCAN's", "program": "Our DFT code and BoltzTraP2 26.3.1", "known_error": "In our tests on five undoped semimetals at 300 K, it had the wrong sign in two, and missed the measured coefficients by 8 to 79 μV/K, while it gave another, Fe₂VAl, a false gap of about 1 eV. In later tests with our DFT code on ScAs and WSi₂, whose bands overlap by over 1 eV, it had the right signs, and missed their small coefficients by up to 7 μV/K. Our only test on a doped crystal whose bands overlap by over 0.1 eV in r²SCAN was Cu₃SbSe₄, which is really a semiconductor, and there it missed measured coefficients by up to 370 μV/K. Those tests were with spin–orbit coupling."}, "notes": ["Each mass is that of one parabolic band with as many electrons and the same conductivity or Seebeck coefficient. Those are of the electrons alone, and count the undoped crystal's own among them.", "While one sign of carrier conducts, the coefficient depends on how the relaxation time changes with energy, and not on its length. The second set of values has scattering in proportion to the density of states, which in doped crystals missed measurements by more, nearly always falling short, and sometimes had the wrong sign. Among undoped semimetals it had the measured sign in CoSi, NbP, NbAs, TaAs and ScAs, but on r²SCAN's bands not in Fe₂VAl.", "Doping only moves the Fermi level in the static crystal's bands, which is crude at 10²¹ per cm³. Phonon drag and polarons are left out, and whether the crystal can be so doped or so heated isn't calculated.", "The remaining notes are on the crystal's structure and ground state.", "Tb is calculated as trivalent, with its 4f electrons held in the core, so their moment and levels are left out. Its PAW file is pslibrary's, regenerated with an added f projector that was set by agreement with VASP.", "The ground state's values with spin–orbit coupling are our DFT code's without it, plus the changes that VASP finds in r²SCAN, since our DFT code can't add it with our PAW files that hold 4f electrons in the core."], "caution": "Some of these results are doubtful; see the notes after them.", "structure": {"cell": {"a": 6.292}, "sites": [["Tb", "4a", 0, 0, 0], ["Bi", "4b", 0.5, 0.5, 0.5]], "relaxed_in": "r²SCAN+rVV10", "starting_structure": "a measured one from the Crystallography Open Database"}, "values": {"net_doping_per_cm3": [1e+18, 1e+19, 1e+20, 1e+21], "seebeck_coefficient_microvolt_per_K": {"300 K": [-5, -5, -5, -8], "600 K": [-9, -9, -10, -16], "900 K": [-13, -13, -15, -24]}, "seebeck_coefficient_with_scattering_by_density_of_states_microvolt_per_K": {"300 K": [-1, -1, 0, 0], "600 K": [-1, -1, -1, -1], "900 K": [-1, -1, -1, -2]}, "conductivity_over_relaxation_time_1e18_per_ohm_m_s": {"300 K": [120, 120, 120, 150], "600 K": [120, 120, 120, 150], "900 K": [120, 120, 120, 150]}, "undoped_seebeck_coefficient_microvolt_per_K": {"300 K": -5, "600 K": -9, "900 K": -13}, "undoped_seebeck_coefficient_with_scattering_by_density_of_states_microvolt_per_K": {"300 K": -1, "600 K": -1, "900 K": -1}, "undoped_conductivity_over_relaxation_time_1e18_per_ohm_m_s": {"300 K": 120, "600 K": 120, "900 K": 120}, "undoped_carriers_of_each_sign_per_cm3": {"300 K": 4.2e+20, "600 K": 4.3e+20, "900 K": 4.5e+20}, "fermi_level_above_the_conduction_band_bottom_eV": {"300 K": [0.4, 0.4, 0.43, 0.67], "600 K": [0.4, 0.4, 0.43, 0.67], "900 K": [0.4, 0.4, 0.43, 0.66]}, "conductivity_mass_in_electron_masses": {"300 K": [0.2, 0.2, 0.2, 0.26], "600 K": [0.2, 0.2, 0.21, 0.27], "900 K": [0.21, 0.21, 0.22, 0.27]}, "seebeck_mass_in_electron_masses": {"300 K": [0.47, 0.47, 0.48, 0.57], "600 K": [0.48, 0.48, 0.49, 0.57], "900 K": [0.49, 0.5, 0.5, 0.58]}, "highest_power_factor_over_relaxation_time_1e10_W_per_m_K2_s": {"300 K": 0.98, "600 K": 3.8, "900 K": 8.5}, "doping_at_that_power_factor_per_cm3": {"300 K": 1e+21, "600 K": 1e+21, "900 K": 1e+21}, "seebeck_coefficient_at_that_power_factor_microvolt_per_K": {"300 K": -8, "600 K": -16, "900 K": -24}, "overlap_of_these_bands_eV": 1.11}, "ground_state": {"method": "r²SCAN+rVV10", "program": "our DFT code", "energy_above_hull_meV_per_atom": 0, "magnetic_order_without_4f_moments": "none"}, "notes_on_the_results": {"notes": ["The bands are r²SCAN's, corrected by a fit to HSE06's own levels at 58 k-points. Near the edges the fit misses a point that is left out of it by about 1 meV, on average.", "The bands have an overlap of 1.11 eV, against an overlap of 1.08 eV in r²SCAN. A narrow gap or an overlap can change much with the method, and these results with it. The 4f electrons of Tb are held in the core. That leaves out their moments, which would scatter the carriers, and their levels, which may lie in the gap and trap them.", "Within 0.3 eV of their bottom, the conduction bands have minima at X (3 valleys). Valleys with a barrier of under 15 meV between them count as one.", "These bands leave out spin–orbit coupling, which our DFT code can't give with the PAW files that we made to hold 4f in the core. It would change the coefficient wherever it splits or moves a band's edge. In VASP's r²SCAN, the bands have an overlap of 1.39 eV with it, and an overlap of 1.04 eV without.", "BoltzTraP2 interpolated the bands from 589 k-points that symmetry leaves distinct, and misses further points in and around the overlap by about 3 meV.", "If the real crystal has a gap, even HSE06 may leave it too narrow or closed, since the structure was relaxed without one, which can move the bonds that set it.", "The undoped crystal's own electrons and holes change the coefficient by 10 μV/K or more up to 10²⁰ per cm³ at 300 K, up to 10²¹ at 600 K and up to 10²¹ at 900 K, and the second set's often at heavier doping and lower temperature too. Those values hang on the overlap, and on giving electrons and holes the same relaxation time.", "The undoped values hang on the overlap, and the coefficient above all on the assumption that electrons and holes have the same relaxation time.", "The highest power factor is sought among the dopings of 10¹⁷ to 10²¹ per cm³ that give the coefficient the carriers' own sign, and leave the Fermi level within 0.5 eV of the overlap. At 300, 600 and 900 K it is still rising at one of those limits. At 300, 600 and 900 K its coefficient is under 100 μV/K in size, so the carriers' own conduction of heat would leave a poor thermoelectric."]}, "run_times": {"this_property": ["Our DFT code, r²SCAN single point, 2 runs (2 atoms): 4 s (5×5×5 k-mesh) and 7 s (15×15×15 k-mesh) on 4 vCPUs (Intel Xeon).", "Our DFT code, r²SCAN single point with band energies, 7 runs (2 atoms, 9×9×9 k-mesh): from 3 s (bands at 10 k-points) to 10 s (bands at 242 k-points) on 4 vCPUs (Intel Xeon), summing to 44 s.", "Gaussian-process model of a hybrid's correction to the bands, 3 runs: 1 to 2 s each on 4 vCPUs (AMD EPYC), summing to 5 s.", "Our DFT code, HSE06 single point with band energies, 2 runs (2 atoms, 5×5×5 k-mesh, light settings): 47 s (bands at 20 k-points) and 51 s (bands at 28 k-points) on 16 vCPUs (AMD EPYC).", "BoltzTraP2, band interpolation and Boltzmann transport (2 atoms, 6 bands, 589 irreducible k-points): 28 s on 4 vCPUs (AMD EPYC).", "BoltzTraP2, band interpolation and search for valleys (2 atoms, 6 bands, 589 irreducible k-points): 33 s on 4 vCPUs (AMD EPYC).", "Together these used 34 vCPU-minutes."]}}